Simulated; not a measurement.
{"formula": "YSn2", "space_group": "Cmcm", "property": "Raman spectrum", "method": {"name": "harmonic modes at Γ, from force constants by perturbation theory in r²SCAN", "program": "The DFT code, with our own scripts for the modes and their symmetries", "known_error": "In our tests on 8 metals, half of 23 measured Raman lines were met within 2.1%, but three were 13 to 15% off."}, "notes": ["The lines' areas aren't calculated.", "The k-points can move a metal's low modes far: in our tests a denser mesh raised one by half in one metal, and made a large imaginary one real in another.", "The values leave out spin–orbit coupling."], "caution": "Some of these results are doubtful; see the notes after them.", "values": {"lines_allowed_by_symmetry": 9, "strongest_line_cm-1": null, "strongest_line_percent_of_area": null, "strongest_line_efficiency_1e-9_per_cm_per_sr": null, "total_efficiency_1e-9_per_cm_per_sr": null, "lines": [{"frequency_cm-1": 71, "symmetry": "Ag", "kinetic_energy_and_motion": "Sn 100%"}, {"frequency_cm-1": 76, "symmetry": "B1g", "kinetic_energy_and_motion": "Sn 71%, Y 29%"}, {"frequency_cm-1": 105, "symmetry": "B3g", "kinetic_energy_and_motion": "Y 51%, Sn 49%"}, {"frequency_cm-1": 115, "symmetry": "B1g", "kinetic_energy_and_motion": "Sn 100%"}, {"frequency_cm-1": 121, "symmetry": "Ag", "kinetic_energy_and_motion": "Sn 67%, Y 33%"}, {"frequency_cm-1": 123, "symmetry": "B3g", "kinetic_energy_and_motion": "Sn 92%"}, {"frequency_cm-1": 150, "symmetry": "Ag", "kinetic_energy_and_motion": "Y 67%, Sn 33%"}, {"frequency_cm-1": 164, "symmetry": "B1g", "kinetic_energy_and_motion": "Y 70%, Sn 30%"}, {"frequency_cm-1": 184, "symmetry": "B3g", "kinetic_energy_and_motion": "Sn 59%, Y 41%"}], "optical_modes_by_where_symmetry_allows_them": {"Raman": "3Ag + 3B1g + 3B3g", "infrared": "2B1u + 2B2u + 2B3u"}}, "structure": {"cell": {"a": 4.394, "b": 16.661, "c": 4.323}, "sites": [["Y", "4c", 0, 0.1009, 0.25], ["Sn", "4c", 0, 0.4396, 0.25], ["Sn", "4c", 0, 0.7486, 0.25]], "relaxed_in": "r²SCAN", "starting_structure": "a calculated one from the Materials Project"}, "ground_state": {"method": "r²SCAN", "program": "dft", "energy_above_hull_meV_per_atom": 0, "magnetic_order": "none"}, "notes_on_the_results": {"notes": ["In r²SCAN the crystal has no gap, so any laser would be in resonance.", "A separate calculation of its harmonic spectrum, by frozen waves, found no imaginary mode at its own wavevectors."]}, "run_times": {"this_property": ["r²SCAN DFPT Γ-point phonons with their ground state (6 atoms, 512 k-points): 3.4 min on 16 vCPUs (AMD EPYC)."]}}